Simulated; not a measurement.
{"formula": "Ba3Sc2ZrO9", "space_group": "P-3m1", "property": "relaxed structure and formation energy", "method": {"name": "r²SCAN", "program": "dft", "known_error": "On oxides and halides in our tests, it missed measured formation enthalpies by 0.07 eV per atom and volumes by 1% on average. Its competing phases and elements may have used one too. Put on one zero, their energies agreed within 0.13 meV per atom in nine of ten, but about one magnetic run in fifty ended in another state."}, "notes": ["A learned potential took the relaxation's first steps, and DFT finished it. No distortion of lower symmetry was looked for, except any that an order of spins or orbitals brings, so the crystal may be unstable against one.", "The hull is built from a list of measured and predicted phases of these elements, in the same method. Most of those were relaxed by a learned potential and then loosely by DFT, which in a few left the potential's cell as it was.", "In our tests the cohesive energies of 22 transition metals missed by 0.4 eV per atom on average, and a compound carries its elements' errors in proportion.", "The states at the Fermi level are averaged over about 0.1 eV.", "A label such as Ba1 counts that element's sites, in the structure's order.", "Our list of phases has no other structure of this formula, so none was compared.", "Without a U, r²SCAN can turn an insulating oxide or halide with moments into a metal.", "r²SCAN can give a metal moments that are too large, or that the real one lacks, and can choose the wrong order."], "structure": {"cell": {"a": 5.922, "c": 7.27}, "sites": [["Ba", "1a", 0, 0, 0], ["Ba", "2d", "1/3", "2/3", 0.33], ["Sc", "2d", "1/3", "2/3", 0.83], ["Zr", "1b", 0, 0, 0.5], ["O", "3e", 0.5, 0, 0], ["O", "6i", 0.1661, 0.8339, 0.6666]], "relaxed_in": "r²SCAN", "before_relaxation": {"source": "a calculated one from the Alexandria database", "space_group": "P-3m1", "cell": {"a": 5.985, "c": 7.34}, "sites": [["Ba", "1a", 0, 0, 0], ["Ba", "2d", "1/3", "2/3", 0.3291], ["Sc", "2d", "1/3", "2/3", 0.8325], ["Zr", "1b", 0, 0, 0.5], ["O", "3e", 0.5, 0, 0], ["O", "6i", 0.1664, 0.8336, 0.667]]}}, "values": {"formation_energy_eV_per_atom": -3.23, "energy_above_hull_meV_per_atom": 67, "cohesive_energy_eV_per_atom": 6.26, "band_gap_eV": 0.0, "states_at_fermi_level_per_eV_per_atom": 0.48, "unenhanced_sommerfeld_coefficient_mJ_per_K2_per_mol_of_atoms": 1.12, "density_g_per_cm3": 5.54, "volume_Å3_per_atom": 14.72, "magnetic_order": "ferromagnetic", "kind_of_order_is_decided_in_this_method": true, "net_moment_μB_per_formula_unit": 2.0, "dimensions_of_bonding": 3, "is_polar": false, "nearest_neighbours_Å": {"Sc–O": 2.09, "Zr–O": 2.09, "Ba–O": 2.95}, "neighbours": {"Ba1": "12 O at 2.96 Å [BaO₁₂ cuboctahedron]", "Ba2": "12 O (3 at 2.95, 6 at 2.96 and 3 at 2.99 Å) [BaO₁₂ cuboctahedron]", "Sc": "6 O (3 at 2.09 and 3 at 2.11 Å) [ScO₆ octahedron]", "Zr": "6 O at 2.09 Å [ZrO₆ octahedron]", "O1": "2 Sc at 2.11 Å (180° apart) and 4 Ba (2 at 2.95 and 2 at 2.96 Å)", "O2": "1 Sc at 2.09 Å, 1 Zr at 2.09 Å (Sc–O–Zr 179°) and 4 Ba (3 at 2.96 and 1 at 2.99 Å)"}, "shortest_distances_of_other_pairs_Å": {"Ba–Sc": 3.61, "Ba–Zr": 3.64}, "lowest_mixture_of_other_formulas": [{"formula": "BaSc2O4", "space_group": "C2/c", "share_of_atoms": 0.467, "formation_energy_eV_per_atom": -3.602, "structure_is_from": "the Materials Project"}, {"formula": "BaZrO3", "space_group": "Pm-3m", "share_of_atoms": 0.333, "formation_energy_eV_per_atom": -3.596, "structure_is_from": "the Materials Project"}, {"formula": "BaO2", "space_group": "I4/mmm", "share_of_atoms": 0.2, "formation_energy_eV_per_atom": -2.087, "structure_is_from": "the Materials Project"}], "energy_above_that_mixture_meV_per_atom": 67}, "notes_on_the_results": {"notes": ["The formation energy is relative to bcc Ba, hcp Sc (ferromagnetic in r²SCAN, unlike the real metal; the moments lower it by about 40 meV per atom), ω-Zr (lower in r²SCAN than its usual form) and O₂ molecules.", "Its Fermi level lies about 0.4 eV below a gap of about 4.1 eV, with 2 holes between them for every 15 atoms."]}, "run_times": {"relaxation_and_ground_state": ["The learned potential PET-MAD, first guess at the structure, which DFT may not use (15 atoms): 11 s on 4 vCPUs (Intel Xeon).", "r²SCAN single point, 3 runs (15 atoms): from 10 s (144 k-points, light settings) to 16 s (144 k-points, spin-polarised, light settings) on 4 vCPUs (AMD EPYC), summing to 42 s.", "r²SCAN single point, 4 runs (spin-polarised): from 14 s (30 atoms, 72 k-points, light settings) to 28 s (30 atoms, 243 k-points) on 16 vCPUs (AMD EPYC), summing to 77 s.", "r²SCAN relaxation, 2 runs (spin-polarised): 15 s (15 atoms, 240 k-points, 5 steps) and 51 s (30 atoms, 144 k-points, 7 steps) on 16 vCPUs (AMD EPYC).", "r²SCAN single point, 5 runs (spin-polarised, light settings): from 30 s (15 atoms, 144 k-points) to 2.2 min (30 atoms, 72 k-points) on 16 vCPUs (AMD EPYC), summing to 4.8 min.", "r²SCAN single point with band energies, 2 runs (15 atoms, 486 k-points, spin-polarised): 31 s (bands at 18 k-points) and 34 s (bands at 117 k-points) on 16 vCPUs (AMD EPYC).", "Together these used 2.2 vCPU-hours."]}}